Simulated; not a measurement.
{"formula": "CsCaNpCl6", "space_group": "P-31c", "property": "electric field gradients and quadrupole couplings", "method": {"name": "r²SCAN+U (U = 1 eV on Np)", "program": "dft", "known_error": "In our tests on 74 crystals, none a known magnet or with a U, 83 quadrupole couplings lay typically 10% from the measured ones, but small ones can be far off, and in four salts with nearly degenerate d orbitals Fe's Mössbauer splittings were mostly 1.6 to 3 times too large."}, "notes": ["The gradients are for atoms at rest. Vzz is the tensor's principal value of largest size. A coupling is the size of eQVzz/h, for the isotope's tabulated quadrupole moment Q (Stone, IAEA, INDC(NDS)-0833, 2021).", "Spin–orbit coupling is left out, which can move the gradients at and beside Np. In our tests it moved some heavy elements' by next to nothing, and Bi's in Bi₂Se₃ by over half.", "The gradients are those of the magnetic state, whose order, uneven filling of the orbitals or slight distortion can give a site a gradient or an asymmetry that the structure's symmetry forbids. Where it makes a site's atoms differ, the largest is given. An NQR line leaves out the hyperfine field of that order, which would split it.", "The remaining notes are on the crystal's structure and ground state.", "The ground state's moments on neptunium are the spins alone, without the orbital moments that spin–orbit coupling brings. The real moments on neptunium, and their order, may be quite different, or they may vanish.", "With spin–orbit coupling a gap in r²SCAN+U is usually too narrow, so it needn't be nearer the real one than the gap without.", "r²SCAN+U can choose the wrong magnetic order, or give one to a crystal that really has none."], "caution": "The crystal's structure or ground state is in some doubt; see the notes after the results.", "structure": {"cell": {"a": 7.278, "c": 14.944}, "sites": [["Cs", "2b", 0, 0, 0], ["Ca", "2c", "1/3", "2/3", 0.25], ["Np", "2d", "2/3", "1/3", 0.25], ["Cl", "12i", -0.0028, 0.3742, 0.6476]], "relaxed_in": "r²SCAN+U (U = 1 eV on Np)", "starting_structure": "a calculated one from the Alexandria database"}, "values": {"sites": {"Cs": {"Vzz_1e21_V_per_m2": -2.21, "asymmetry": 0.0, "isotope": "133Cs", "quadrupole_coupling_size_MHz": 0.184, "highest_NQR_line_MHz": 0.039}, "Ca": {"Vzz_1e21_V_per_m2": 0.27, "asymmetry": 0.0, "isotope": "43Ca", "quadrupole_coupling_size_MHz": 0.266, "highest_NQR_line_MHz": 0.057}, "Np": {"Vzz_1e21_V_per_m2": null}, "Cl": {"Vzz_1e21_V_per_m2": -2.58, "asymmetry": 0.69, "Vzz_axis": "at 89° to its shortest bond (to Ca)", "isotope": "35Cl", "quadrupole_coupling_size_MHz": 5.09, "highest_NQR_line_MHz": 2.74}}}, "ground_state": {"method": "r²SCAN+U", "program": "dft", "energy_above_hull_meV_per_atom": 49, "magnetic_order": "ferromagnetic", "kind_of_order_is_decided_in_this_method": false}, "notes_on_the_results": {"notes": ["In 10²¹ V/m², Vzz comes out as +9.71 (asymmetry 0.00) at Np. That isn't given as a value, since the f shell may be partly filled, and this calculation can't be relied on for which of its orbitals are filled.", "By Löwdin's projections, Cl's p orbital along the axis of Vzz holds 1.87 electrons, and the two across it 1.81 each on average. These counts move charge from anions to cations, so they compare only between sites with like neighbours, and to about 0.03 electron. In our tests an imbalance of under 0.2 electron followed the gradient poorly.", "The remaining notes are on the crystal's structure and ground state.", "The magnetic order is undecided, since the lowest states are too close to rank with confidence. The spins lie 7.3 Å or more apart and hardly couple, so they would be paramagnetic at all but the lowest temperatures.", "The electrons with a U may settle in several states, and this is the lowest that a search found in this cell."]}, "run_times": {"this_property": ["r²SCAN+U single point with electric field gradients (18 atoms, 75 k-points, spin-polarised): 43 s on 16 vCPUs (Intel Xeon).", "r²SCAN+U single point (18 atoms, 75 k-points, spin-polarised): 43 s on 16 vCPUs (Intel Xeon).", "Together these used 23 vCPU-minutes."]}}